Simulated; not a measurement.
{"formula": "BiSnSbO6", "space_group": "P312", "property": "refractive index and optical absorption", "method": {"name": "r²SCAN with spin–orbit coupling, by independent particles, with the shift that would give HSE06's gap without the coupling, and without excitons, local fields or phonons", "program": "dft", "known_error": "In our tests it missed 15 measured gaps of compounds of Tl, Pb or Bi by 0.4 eV on average, mostly too low, and eight refractive indices were 4% too high."}, "notes": ["Each transition is smeared by 0.1 eV, which limits how well an onset is placed.", "The remaining notes are on the crystal's structure and ground state.", "With spin–orbit coupling a gap in r²SCAN is usually too narrow, so it needn't be nearer the real one than the gap without."], "values": {"refractive_index_at_long_wavelengths": 2.14, "electronic_permittivity": 4.6, "refractive_index_at_589_nm": 2.23, "birefringence_at_long_wavelengths": 0.014, "birefringence_at_589_nm": 0.005, "abbe_number": 17, "onset_of_direct_absorption_at_1_per_μm_eV": 3.36, "onset_above_band_gap_eV": 0.3, "onset_of_direct_absorption_at_10_per_μm_eV": 3.83, "direct_absorption_at_589_nm_per_μm": 0, "efficiency_of_an_ideal_solar_cell_0.5_μm_thick_by_direct_absorption_percent": 1.8}, "structure": {"cell": {"a": 5.357, "c": 4.965}, "sites": [["Bi", "1a", 0, 0, 0], ["Sn", "1d", "1/3", "2/3", 0.5], ["Sb", "1f", "2/3", "1/3", 0.5], ["O", "6l", 0.3697, 0.01, 0.2791]], "relaxed_in": "r²SCAN", "starting_structure": "a calculated one, made by putting other elements into a structure from the Materials Project or the Crystallography Open Database and relaxing it with the learned potential PET-OMat"}, "ground_state": {"method": "r²SCAN", "program": "dft", "energy_above_hull_meV_per_atom": 30, "magnetic_order": "none"}, "notes_on_the_results": {"notes": ["Every transition is moved up by 0.70 eV, which without the coupling would make the least direct gap 3.88 eV, as in HSE06. The coupling narrows r²SCAN's least direct gap by 0.58 eV, to 2.60 eV, which the shift makes 3.30 eV. It narrows r²SCAN's band gap by 0.39 eV, and the same change turns the 3.45 eV in HSE06 into 3.06 eV.", "Some polarisation reaches 1 per μm at 3.33 eV, and at 3.42 eV all of them do, a spread of 0.09 eV. By axis, it is first reached at 3.33 eV across c and 3.42 eV along c.", "Up to 10 eV, the mean ε₂, smoothed by 0.1 eV, has a peak of 5.1 at 5.7 eV.", "Sunlight (AM1.5G) offers 1.5 mA/cm² above the band gap of 3.06 eV, of which a film 500 nm thick on a mirror, with no reflection at its front, absorbs 0.7 by direct transitions. With only the radiative loss of a perfect absorber with that gap, a film's efficiency would be 1.8%.", "Without the coupling, by the same functional and shift, absorption would reach 1 per μm at 3.91 eV, which is 0.46 eV above its band gap of 3.45 eV; the spread between polarisations would be 0.21 eV; the index at 589 nm would be 2.16; the Abbe number would be 22.6; a film's efficiency would be 0.1%.", "The remaining notes are on the crystal's structure and ground state.", "Without spin–orbit coupling, a wide gap in r²SCAN of an oxide of Bi is typically within about 10% of the measured edge of absorption."]}, "run_times": {"this_property": ["r²SCAN single point (9 atoms, 96 k-points): 7 s on 4 vCPUs (AMD EPYC).", "HSE06 single point with band energies (9 atoms, 96 k-points, bands at 2 k-points): 24 s on 16 vCPUs (AMD EPYC).", "r²SCAN+SOC single point with band energies (9 atoms, 96 k-points, with a search for the band edges over many further k-points): 9 s on 16 vCPUs (AMD EPYC).", "r²SCAN+SOC single point with independent-particle optics (9 atoms, 150 k-points, 18,750-point k-mesh for the optics, 136 bands): 11 min on 16 vCPUs (AMD EPYC).", "r²SCAN single point with independent-particle optics (9 atoms, 150 k-points, 18,750-point k-mesh for the optics, 68 bands): 2.1 min on 16 vCPUs (AMD EPYC).", "r²SCAN single point with independent-particle optics (9 atoms, 150 k-points, 68 bands, k·p interpolation between the k-points): 31 s on 4 vCPUs (AMD EPYC).", "Together these used 3.6 vCPU-hours."]}}